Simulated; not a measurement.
{"formula": "AgO", "space_group": "P2_1/c", "property": "elastic stiffness", "method": {"name": "r²SCAN, from the stresses under strains of about 1% with the atoms relaxed, at 0 K", "program": "dft", "known_error": "In our tests of r²SCAN on semiconductors and insulators without moments, the bulk modulus was typically 6% from the measured one (167 crystals), and the shear modulus 4%, mostly too high (57)."}, "notes": ["The constants are the independent ones, in Voigt's notation, with x along a and y in the plane of a and b.", "The first three moduli are a polycrystal's, as Hill's means of Reuss's and Voigt's bounds, and they give the sound speeds and the Debye temperature. The hydrostatic bulk modulus is a single crystal's, in the limit of zero pressure. The minimum conductivity is Cahill's estimate of what vibrations alone would carry in the same solid fully disordered, at high temperature, and isn't the crystal's.", "An elastically stable crystal can still have unstable vibrations."], "caution": "Some of these results are doubtful; see the notes after them.", "values": {"bulk_modulus_GPa": 75.7, "shear_modulus_GPa": 19.9, "young_modulus_GPa": 55.0, "poisson_ratio": 0.38, "elastically_stable": true, "elastic_constants_GPa": {"C11": 101, "C12": 71.0, "C13": 61.7, "C22": 76.6, "C23": 60.3, "C33": 140, "C44": 18.8, "C55": 25.2, "C66": 36.0, "C15": 12.9, "C25": 2.7, "C35": -18.7, "C46": -7.0}, "density_g_per_cm3": 7.6, "hydrostatic_bulk_modulus_GPa": 73.3, "bulk_modulus_bounds_GPa": [73.3, 78.2], "shear_modulus_bounds_GPa": [15.5, 24.3], "universal_anisotropy_index": 2.9, "bulk_over_shear_modulus": 3.8, "young_moduli_along_x_y_z_GPa": [28.6, 23.9, 68.4], "linear_compressibilities_along_x_y_z_per_TPa": [1.83, 9.72, 2.09], "longitudinal_sound_speed_km_per_s": 3.67, "transverse_sound_speed_km_per_s": 1.62, "mean_sound_speed_km_per_s": 1.83, "debye_temperature_K": 228, "minimum_lattice_thermal_conductivity_W_per_m_K": 0.68}, "measured": ["Measured: density 7.483 g/cm³ (298 K).", "Measured: density 7.44 g/cm³ (298 K).", "Measured: density 7.4 g/cm³ (pycnometer)."], "structure": {"cell": {"a": 5.797, "b": 3.53, "c": 5.535, "beta": 107.13}, "sites": [["Ag", "2a", 0, 0, 0], ["Ag", "2d", 0.5, 0, 0.5], ["O", "4e", 0.2068, 0.1684, 0.7803]], "relaxed_in": "r²SCAN", "starting_structure": "a measured one from the Crystallography Open Database"}, "ground_state": {"method": "r²SCAN", "program": "dft", "energy_above_hull_meV_per_atom": 0, "magnetic_order": "none"}, "notes_on_the_results": {"notes": ["The crystal is so anisotropic that its polycrystal's shear modulus, and what follows from that, is only a rough guide.", "The remaining notes are on the crystal's structure and ground state.", "In r²SCAN, a gap as narrow as this crystal's is often half the real one, or less."]}, "run_times": {"this_property": ["r²SCAN relaxation in a fixed cell for the elastic constants, 3 runs (8 atoms, 2,736 k-points): from 1.7 min (3 steps) to 3.5 min (4 steps) on 16 vCPUs, summing to 7.7 min.", "r²SCAN relaxation in a fixed cell for the elastic constants, 5 runs (8 atoms, 2,736 k-points): from 26 s to 65 s (both of those: 4 steps) on one H100 GPU, summing to 3.3 min.", "Together these used 2.0 vCPU-hours and 3.3 min of an H100."]}}